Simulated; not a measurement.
{"material": "Ti₃AlC₂ on diamond(111)", "family": "contacts to diamond", "design": {"semiconductor": "diamond", "face": "(111)", "contact": "Ti3AlC2", "termination": null}, "name": "Ti₃AlC₂ on diamond(111)", "semiconductor": "diamond", "semiconductor_face": "(111)", "contact": "Ti3AlC2", "contact_structure": "MAX phase", "contact_space_group": "P6_3/mmc", "spin": "none, so any magnetic order is left out", "terminating_element": null, "segregated_element": null, "method": "Periodic cells of alternating semiconductor and contact, each with two interfaces and its own orientation of the contact, which takes the strain. The learned potential PET-MAD chose each cell's endings and arrangement. Our DFT code then relaxed all but the semiconductor's middle in r²SCAN (PAW, 480 eV). A barrier joins r²SCAN's Fermi level to the bulk's HSE06 band edges through the electrostatic potential in that middle, with spin–orbit coupling in the valence edge. It and the interface energy are means of the cell's two interfaces. The interface energy is against the bulk semiconductor and the strained contact, whose strain energy is the learned potential's, at the chemical potentials given, which are in the middle of any range that is left free, and against the pure element for any added atoms. That with no reservoir has each cell at the potentials that favour it least, of those that the two crystals allow. A relaxation has settled once its forces are under 0.12 eV/Å and the next step promises under 0.03 eV, or once they are under 0.35 eV/Å and two steps have gained under 0.03 eV.", "check_against_measurements": {"summary": "This method failed its comparison with measurements on such contacts. Against published hole barriers of 38 contacts on bare or terminated diamond, it was 0.62 eV off (root mean square), and 0.31 eV too high on average. The difference between two contacts or terminations was 0.66 eV off, which ties with the 0.67 eV of predicting none. Compounds and interface energies are unchecked. That comparison came before terminated faces were made to keep their order, and a rerun of most of those cases was no better. The calculated gap is 5.30 eV, against a measured 5.47 (as quoted by Baumann and Nemanich, Journal of Applied Physics 83, 2072, 1998). So these values are this method's, and aren't known to be a real contact's.", "properties": {}}, "notes": ["every interface is clean and at 0 K; the search lets the outer 3 to 4 Å of each crystal mix, which for a reactive metal can take up most or all of the contact, as that may be only 11 Å thick", "the search is short and can miss the lowest arrangement, and the barriers have no image lowering or band bending", "the k-mesh is shifted to leave out the zone's centre, so states at a band's very edge aren't sampled; a negative barrier means that the Fermi level lies in the band, and its size is rough", "VASP supplied the band edges' small steps from the k-mesh to the true extrema, and the spin–orbit shift"], "caution": "Some of these results are doubtful; see the notes after them.", "electron_barrier_eV": 4.35, "hole_barrier_eV": 0.94, "hse06_band_gap_eV": 5.3, "interface_energy_J_per_m2": -0.01, "interface_energy_with_no_reservoir_J_per_m2": 3.04, "values_are": "means over the cells", "cells_without_a_result": 0, "barrier_standard_error_eV": 0.14, "barrier_standard_error_is": "from the 0.14 eV by which such a contact's cells usually scatter", "chemical_potentials_against_the_elements_eV": {"C": 0.0, "Ti": -0.93, "Al": -2.79}, "cells": [{"contact_face": "(0001)", "contact_strains_percent": [-5.3, -5.3], "area_angstrom2": 22.0, "formula": "C90Al6Ti27", "electron_barrier_eV": 4.35, "hole_barrier_eV": 0.94, "interface_energy_J_per_m2": -0.01, "k_mesh": [6, 6, 1], "largest_force_eV_per_angstrom": 0.332, "relaxation_settled": true, "thickest_mixed_layer_angstrom": 0.0, "contact_atoms": 51, "contact_atoms_over_3.6_angstrom_from_the_semiconductors": 39, "structure_from_the_learned_potential": {"lattice_angstrom": [[5.035, 0.0, 0.0], [-2.518, 4.361, 0.0], [-1.685, 0.001, 44.983]], "species": ["Ti", "Ti", "Ti", "C", "C", "C", "Ti", "Ti", "Ti", "C", "C", "C", "C", "C", "C", "C", "C", "C", "C", "C", "C", "C", "C", "C", "C", "C", "C", "C", "C", "C", "C", "C", "C", "C", "C", "C", "C", "C", "C", "C", "C", "C", "C", "C", "C", "C", "C", "C", "C", "C", "C", "C", "C", "C", "C", "C", "C", "C", "C", "C", "C", "C", "C", "C", "C", "C", "C", "C", "C", "C", "C", "C", "C", "C", "C", "C", "C", "C", "C", "C", "C", "Ti", "Ti", "Ti", "C", "C", "C", "Ti", "Ti", "Ti", "C", "C", "C", "Ti", "Ti", "Ti", "Al", "Al", "Al", "Ti", "Ti", "Ti", "C", "C", "C", "Ti", "Ti", "Ti", "C", "C", "C", "Ti", "Ti", "Ti", "Al", "Al", "Al", "Ti", "Ti", "Ti", "C", "C", "C"], "cartesian_positions_angstrom": [[0.82, 2.896, -12.913], [3.354, 1.435, -12.912], [-1.683, 4.36, -12.913], [1.658, 1.423, -11.581], [4.176, 0.009, -11.579], [-0.825, 2.898, -11.578], [2.507, 2.898, -10.563], [-0.009, 4.353, -10.359], [-0.007, 1.447, -10.313], [0.002, 2.912, -8.488], [1.265, 0.719, -8.488], [3.767, 0.723, -8.488], [2.521, 2.906, -8.447], [0.001, 1.45, -8.001], [-1.261, 3.63, -7.976], [1.265, 3.624, -7.976], [2.518, 1.458, -7.975], [0.002, 1.452, -6.422], [-1.252, 3.636, -6.408], [1.255, 3.636, -6.409], [2.523, 1.448, -6.411], [-0.002, 0.0, -5.91], [3.782, 2.178, -5.904], [1.261, 2.178, -5.911], [2.522, 0.001, -5.895], [0.001, 0.001, -4.36], [2.518, -0.002, -4.354], [1.258, 2.179, -4.362], [3.779, 2.176, -4.357], [1.26, 0.727, -3.848], [0.0, 2.905, -3.847], [3.776, 0.724, -3.849], [2.519, 2.905, -3.852], [1.259, 0.727, -2.313], [0.0, 2.907, -2.313], [3.777, 0.727, -2.313], [2.518, 2.907, -2.313], [2.518, 1.454, -1.799], [1.259, 3.634, -1.799], [0.0, 1.454, -1.799], [-1.259, 3.634, -1.799], [2.518, 1.454, -0.257], [1.259, 3.634, -0.257], [0.0, 1.454, -0.257], [-1.259, 3.634, -0.257], [-1.259, 2.18, 0.257], [-2.518, 4.361, 0.257], [1.259, 2.18, 0.257], [0.0, 4.361, 0.257], [-1.259, 2.18, 1.799], [-2.518, 4.361, 1.799], [1.259, 2.18, 1.799], [0.0, 4.361, 1.799], [0.0, 2.907, 2.313], [1.259, 0.727, 2.313], [2.518, 2.907, 2.313], [3.777, 0.727, 2.313], [0.0, 2.908, 3.853], [1.259, 0.726, 3.854], [2.519, 2.91, 3.844], [3.775, 0.728, 3.847], [1.258, 3.637, 4.368], [-1.256, 3.634, 4.364], [-0.001, 1.456, 4.359], [2.52, 1.453, 4.365], [-0.007, 1.45, 5.905], [-1.264, 3.632, 5.911], [2.515, 1.45, 5.913], [1.254, 3.631, 5.915], [-1.258, 2.176, 6.411], [-0.006, 0.003, 6.408], [1.246, 2.174, 6.408], [2.514, -0.002, 6.42], [3.768, 2.186, 7.975], [2.515, 4.36, 7.969], [1.259, 2.182, 7.971], [-0.004, 4.363, 8.005], [2.512, 2.912, 8.442], [3.785, 0.73, 8.486], [1.245, 0.734, 8.489], [-0.006, 2.897, 8.488], [-0.008, 4.357, 10.313], [-0.008, 1.448, 10.358], [2.508, 2.901, 10.558], [0.842, 0.014, 11.576], [0.808, 2.899, 11.578], [3.361, 1.427, 11.578], [-0.839, 2.903, 12.91], [1.664, 4.363, 12.911], [1.665, 1.438, 12.911], [-0.009, 4.355, 14.235], [-0.009, 1.447, 14.233], [2.509, 2.901, 14.232], [0.831, 2.902, 15.377], [-1.688, 4.355, 15.377], [3.348, 1.45, 15.377], [1.668, 4.354, 17.7], [1.668, 1.446, 17.7], [-0.849, 2.9, 17.7], [0.827, 2.894, 20.023], [-1.69, 4.348, 20.023], [3.345, 1.44, 20.023], [-0.012, 4.347, 21.161], [-0.012, 1.44, 21.161], [2.506, 2.893, 21.161], [1.667, 4.35, 22.491], [1.667, 1.442, 22.491], [-0.851, 2.896, 22.491], [0.829, 2.895, 23.818], [-1.689, 4.348, 23.818], [3.347, 1.441, 23.819], [-0.01, 4.349, 24.959], [-0.01, 1.442, 24.959], [2.507, 2.896, 24.959], [1.664, 4.352, 27.283], [1.665, 1.445, 27.283], [-0.854, 2.899, 27.283], [-0.015, 4.349, 29.605], [-0.014, 1.444, 29.605], [2.502, 2.897, 29.605], [0.825, 2.896, 30.748], [-1.693, 4.35, 30.745], [3.343, 1.442, 30.744]]}, "structure_relaxed_in_r2scan": {"lattice_angstrom": [[5.035, 0.0, 0.0], [-2.518, 4.361, 0.0], [-1.684, -0.005, 44.881]], "species": ["Ti", "Ti", "Ti", "C", "C", "C", "Ti", "Ti", "Ti", "C", "C", "C", "C", "C", "C", "C", "C", "C", "C", "C", "C", "C", "C", "C", "C", "C", "C", "C", "C", "C", "C", "C", "C", "C", "C", "C", "C", "C", "C", "C", "C", "C", "C", "C", "C", "C", "C", "C", "C", "C", "C", "C", "C", "C", "C", "C", "C", "C", "C", "C", "C", "C", "C", "C", "C", "C", "C", "C", "C", "C", "C", "C", "C", "C", "C", "C", "C", "C", "C", "C", "C", "Ti", "Ti", "Ti", "C", "C", "C", "Ti", "Ti", "Ti", "C", "C", "C", "Ti", "Ti", "Ti", "Al", "Al", "Al", "Ti", "Ti", "Ti", "C", "C", "C", "Ti", "Ti", "Ti", "C", "C", "C", "Ti", "Ti", "Ti", "Al", "Al", "Al", "Ti", "Ti", "Ti", "C", "C", "C"], "cartesian_positions_angstrom": [[0.828, 2.902, -12.879], [3.351, 1.443, -12.879], [-1.683, 4.358, -12.879], [1.67, 1.44, -11.562], [4.184, -0.002, -11.562], [-0.84, 2.903, -11.562], [2.512, 2.903, -10.506], [-0.006, 4.358, -10.361], [-0.007, 1.45, -10.35], [-0.0, 2.902, -8.489], [1.246, 0.709, -8.491], [3.758, 0.73, -8.491], [2.507, 2.901, -8.416], [-0.011, 1.446, -8.018], [-1.268, 3.623, -7.981], [1.251, 3.633, -7.98], [2.5, 1.45, -7.98], [-0.011, 1.446, -6.431], [-1.262, 3.628, -6.416], [1.239, 3.634, -6.413], [2.502, 1.436, -6.413], [-0.011, -0.006, -5.92], [3.765, 2.172, -5.92], [1.245, 2.174, -5.918], [2.504, -0.008, -5.897], [-0.008, -0.003, -4.367], [2.515, -0.002, -4.361], [1.249, 2.175, -4.366], [3.772, 2.179, -4.366], [1.253, 0.72, -3.858], [-0.005, 2.908, -3.856], [3.77, 0.725, -3.854], [2.507, 2.902, -3.86], [1.259, 0.727, -2.313], [0.0, 2.907, -2.313], [3.777, 0.727, -2.313], [2.518, 2.907, -2.313], [2.518, 1.454, -1.799], [1.259, 3.634, -1.799], [0.0, 1.454, -1.799], [-1.259, 3.634, -1.799], [2.518, 1.454, -0.257], [1.259, 3.634, -0.257], [0.0, 1.454, -0.257], [-1.259, 3.634, -0.257], [-1.259, 2.18, 0.257], [-2.518, 4.361, 0.257], [1.259, 2.18, 0.257], [0.0, 4.361, 0.257], [-1.259, 2.18, 1.799], [-2.518, 4.361, 1.799], [1.259, 2.18, 1.799], [0.0, 4.361, 1.799], [0.0, 2.907, 2.313], [1.259, 0.727, 2.313], [2.518, 2.907, 2.313], [3.777, 0.727, 2.313], [0.002, 2.913, 3.855], [1.26, 0.734, 3.853], [2.52, 2.91, 3.863], [3.782, 0.726, 3.859], [1.262, 3.635, 4.373], [-1.258, 3.641, 4.371], [0.003, 1.459, 4.363], [2.52, 1.454, 4.368], [0.008, 1.462, 5.898], [-1.246, 3.642, 5.924], [2.526, 1.46, 5.921], [1.266, 3.646, 5.924], [-1.244, 2.181, 6.415], [0.013, 0.016, 6.416], [1.26, 2.187, 6.415], [2.525, 0.01, 6.436], [3.765, 2.177, 7.982], [2.52, 4.358, 7.984], [1.253, 2.185, 7.981], [-0.001, 4.358, 8.026], [2.512, 2.908, 8.424], [3.782, 0.72, 8.499], [1.258, 0.739, 8.499], [-0.015, 2.898, 8.498], [-0.017, 4.343, 10.357], [-0.02, 1.434, 10.37], [2.494, 2.885, 10.513], [0.822, -0.012, 11.567], [0.813, 2.887, 11.572], [3.343, 1.431, 11.572], [-0.855, 2.889, 12.886], [1.658, 4.348, 12.887], [1.657, 1.432, 12.888], [-0.019, 4.343, 14.202], [-0.019, 1.436, 14.204], [2.499, 2.889, 14.21], [0.823, 2.894, 15.341], [-1.695, 4.348, 15.341], [3.339, 1.438, 15.34], [1.66, 4.348, 17.669], [1.664, 1.44, 17.67], [-0.854, 2.891, 17.668], [0.826, 2.896, 20.0], [-1.692, 4.35, 19.999], [3.344, 1.443, 20.0], [-0.016, 4.346, 21.129], [-0.016, 1.439, 21.129], [2.502, 2.892, 21.129], [1.663, 4.347, 22.445], [1.664, 1.439, 22.446], [-0.854, 2.893, 22.445], [0.825, 2.894, 23.762], [-1.693, 4.347, 23.762], [3.342, 1.44, 23.762], [-0.017, 4.343, 24.89], [-0.017, 1.436, 24.892], [2.501, 2.89, 24.891], [1.662, 4.346, 27.221], [1.666, 1.438, 27.222], [-0.855, 2.895, 27.223], [-0.014, 4.347, 29.55], [-0.015, 1.438, 29.549], [2.502, 2.892, 29.549], [0.826, 2.896, 30.68], [-1.691, 4.35, 30.686], [3.344, 1.442, 30.688]]}}], "notes_on_the_results": {"notes": ["a negative interface energy may mean that the two crystals gain by reacting, or may come from where a free chemical potential was put in its range. The barrier is that of the arrangements found, and another search could give a different one", "the search could add or remove atoms at the chemical potentials given, as if from a reservoir, and the interface energy includes what that gained; had the two crystals been their only source, with pure elements left over, the same cells would give 3.04 J/m², or less if those elements reacted in turn"]}, "run_times": ["structure search with the learned potential PET-MAD (123 atoms): 752 s on 16 vCPUs (AMD EPYC).", "r²SCAN relaxation in our DFT code (123 atoms): 259 s on 16 vCPUs (AMD EPYC).", "r²SCAN single point in our DFT code (123 atoms): 169 s on 16 vCPUs (AMD EPYC)."]}